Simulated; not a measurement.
{"formula": "Ag2HfTe3", "space_group": "P2_1/m", "property": "effective masses", "method": {"name": "r²SCAN+rVV10 without spin–orbit coupling or phonons, as the bare bands' conductivity masses, averaged over each edge's carriers at 300 K", "program": "The DFT code and BoltzTraP2 26.3.1"}, "notes": ["A carrier's mass is the harmonic mean over directions.", "The distance to the next band is the least at one k-point, among the states within 0.1 eV of the edge.", "Spin–orbit coupling on its heavy atoms can change the masses markedly.", "Coordinates of k are in the reciprocal axes of the conventional cell.", "The remaining notes are on the crystal's structure and ground state.", "r²SCAN+rVV10 puts Cu's and Ag's filled d levels too high, so such a compound's gap is typically 0.6 to 1.1 eV too narrow, and can close."], "caution": "Some of these results are doubtful; see the notes after them.", "values": {"electron_mass_mₑ": 0.47, "electron_masses_by_direction_mₑ": {"along b": 0.19, "at 2° from c": 1.0, "at 2° from the normal to the bc plane": 11}, "electron_mass_within_layers_mₑ": 0.34, "electron_density_of_states_mass_mₑ": 1.4, "effective_density_of_conduction_states_at_300_K_per_cm3": 4e+19, "conduction_bottom_at": "near k = (0.26, 0, −0.42)", "distance_to_the_next_conduction_band_eV": 0.09, "hole_mass_mₑ": 0.66, "hole_masses_by_direction_mₑ": {"along b": 0.24, "at 3° from [101]": 3.4, "at 16° from [10−1]": 26}, "hole_mass_within_layers_mₑ": 0.45, "hole_density_of_states_mass_mₑ": 2.5, "effective_density_of_valence_states_at_300_K_per_cm3": 9.7e+19, "valence_top_at": "zone-boundary point k = (0.5, 0, −0.5)", "distance_to_the_next_valence_band_eV": 0.31}, "structure": {"cell": {"a": 7.805, "b": 4.068, "c": 10.898, "beta": 99.81}, "sites": [["Ag", "2e", 0.0631, 0.25, 0.4263], ["Ag", "2e", 0.5958, 0.25, 0.0776], ["Hf", "2e", 0.2349, 0.25, 0.7121], ["Te", "2e", 0.5786, 0.25, 0.8136], ["Te", "2e", 0.7003, 0.25, 0.4719], ["Te", "2e", 0.9502, 0.25, 0.169]], "relaxed_in": "r²SCAN+rVV10", "starting_structure": "a calculated one from the Alexandria database"}, "ground_state": {"method": "r²SCAN+rVV10", "program": "dft", "energy_above_hull_meV_per_atom": 60, "magnetic_order": "none"}, "notes_on_the_results": {"notes": ["With spin–orbit coupling the valence top is at Γ, so the holes' masses may differ from these.", "The gap of these bands, 0.38 eV, is well under HSE06's with spin–orbit coupling, 0.69, so a light band's mass is probably too light.", "The remaining notes are on the crystal's structure and ground state.", "Another structure of this formula, one built by analogy with a form of Cu₂HfTe₃, in space group C2/m, lies 37 meV per atom below the crystal."], "on_the_method": {"known_error": "These bands' gap is far from HSE06's, which our tests don't cover, and a light band's mass can then be off by a factor of two or more."}}, "run_times": {"this_property": ["r²SCAN+rVV10 single point with band energies, 6 runs (12 atoms, 72 k-points): from 8 s (bands at 48 k-points) to 41 s (bands at 320 k-points) on 16 vCPUs (AMD EPYC), summing to 2.9 min.", "r²SCAN+rVV10 single point with band energies (12 atoms, 72 k-points, bands at 2 k-points): 14 s on 4 vCPUs (AMD EPYC).", "BoltzTraP2, band interpolation and Boltzmann transport (12 atoms, 4 bands, 739 irreducible k-points): 27 s on 4 vCPUs (AMD EPYC).", "Together these used 49 vCPU-minutes."]}}